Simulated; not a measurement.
{"formula": "Ti8InSb2", "space_group": "C2/m", "property": "magnetic moments under pressure", "method": {"name": "r²SCAN, from cells of slightly less and more volume with the shape and atoms relaxed, at 0 K", "program": "dft", "known_error": "In our tests of r²SCAN on three strongly magnetic metals, the net moment's fall with pressure was within 12% of the measured one in two of them, but three times too small in YFe₂, and in 29 crystals whose d ln m/d ln V was 1 or more, another meta-GGA found no magnetic order in half, and typically differed by a factor of two in the rest."}, "notes": ["The values leave out spin–orbit coupling.", "The remaining notes are on the crystal's structure and ground state.", "r²SCAN can give a metal moments that are too large, or that the real one lacks, and can choose the wrong order."], "caution": "The crystal's structure or ground state is in some doubt; see the notes after the results.", "values": {"log_moment_slope_with_log_volume": 2.11, "hydrostatic_bulk_modulus_GPa": 102}, "structure": {"cell": {"a": 15.994, "b": 3.843, "c": 7.138, "beta": 110.97}, "sites": [["Ti", "4i", 0.0804, 0, 0.4523], ["Ti", "4i", 0.1762, 0, 0.9245], ["Ti", "4i", 0.3532, 0, 0.7825], ["Ti", "4i", 0.4572, 0, 0.2587], ["In", "2a", 0, 0, 0], ["Sb", "4i", 0.2924, 0, 0.3342]], "relaxed_in": "r²SCAN", "starting_structure": "a calculated one from the Alexandria database"}, "ground_state": {"method": "r²SCAN", "program": "dft", "energy_above_hull_meV_per_atom": 54, "magnetic_order": "antiferromagnetic"}, "notes_on_the_results": {"notes": ["With 2% less and more volume (steps of 0.02 in ln V), and the shape and atoms relaxed, in the same magnetic order, the pressure changes by +2.13 and −1.95 GPa, which is a bulk modulus of 102 GPa. Each 1% of volume changes a by 0.44%, b by 0.24% and c by 0.36%, and the angles too.", "The integral of the spin density's size, which is 0.62 μB per atom, changes by −4.14% when squeezed and by +4.29% when stretched, so d ln m/d ln V is 2.11.", "The remaining notes are on the crystal's structure and ground state.", "In its magnetic order, a distortion shifts atoms by up to 0.01 Å, which is averaged out in the structure that is given."]}, "run_times": {"this_property": ["r²SCAN relaxation in a fixed cell, 11 runs (22 atoms, 240 k-points, spin-polarised): from 3.0 min (4 steps) to 5.9 min (5 steps) on 16 vCPUs, summing to 49 min."]}}